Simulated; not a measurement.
{"formula": "Ti3CO", "space_group": "C2/c", "property": "orbital make-up of the electronic states", "method": {"name": "r²SCAN, with Löwdin's projections of the states", "program": "our DFT code", "known_error": "In our tests on 61 crystals, our DFT code and VASP agreed within 0.05 eV on a centre and 1 point on a share nine times in ten, but another choice of orbitals often changes a share by 10 to 60% of itself, and typically moves a centre by 0.1 eV, or by 0.3 for an early metal's d and 0.7 for a metal's p."}, "notes": ["Our DFT code projects the states on free atoms' orbitals, made orthogonal by Löwdin's method, and our own script averages over energy, so counts and shares are approximate.", "A shell's centre is the mean energy of the middle 80% of its filled states, over all its element's atoms, and its marks are the means around their 10% and 90% points. Its count includes its share of the bonds, so a formally empty shell has one too.", "What a shell has below the lowest energy that is counted, as in the 2s bands of N, O and F, is left out, so its count can be short.", "Energies are from the Fermi level, and states are counted down to −12 eV. A shell may have gaps between its marks, so its centre is a mean and needn't be a level. Weight in a distant band can pull a mark far out, and the centre too.", "Densities of states are of both spins, and are converged to about 5%, except beside narrow peaks and in dips. Those at the Fermi level are averaged over about 0.1 eV, so beside a steep edge they take in its tail.", "The rest of the states lies in shells that aren't named, such as most elements' outer s, or in no orbital, as between the atoms. Most metals' empty p shells aren't projected on, so their neighbours' counts and shares take in part of that weight."], "values": {"filled_shells": {"Ti 3d": {"electrons_per_atom": 2.8, "centre_eV": -2.5, "lower_mark_eV": -7.3, "upper_mark_eV": -0.3}, "C 2p": {"electrons_per_atom": 3.4, "centre_eV": -4.02, "lower_mark_eV": -5.0, "upper_mark_eV": -2.9}, "O 2p": {"electrons_per_atom": 5.0, "centre_eV": -7.34, "lower_mark_eV": -8.1, "upper_mark_eV": -5.8}}, "states_at_the_fermi_level_per_eV_per_atom": 0.59, "mean_states_per_eV_per_atom_in_ranges_from_the_fermi_level": {"−1.5 to 0 eV": 0.52, "−0.3 to 0 eV": 0.53, "0 to 0.3 eV": 0.54, "0 to 1.5 eV": 0.67}, "shares_at_the_fermi_level_percent": {"Ti 3d": 90, "O 2p": 3, "C 2p": 3, "the rest": 4}, "states_at_the_fermi_level_per_eV_per_atom_of_its_element": {"Ti 3d": 0.89, "C 2p": 0.08, "O 2p": 0.086}}, "structure": {"cell": {"a": 9.962, "b": 9.037, "c": 5.234, "beta": 97.92}, "sites": [["Ti", "8f", 0.1223, 0.2462, 0.1044], ["Ti", "8f", 0.1267, 0.421, 0.6485], ["Ti", "8f", 0.137, 0.0803, 0.6245], ["C", "8f", 0.2475, 0.4149, 0.009], ["O", "4e", 0, 0.0764, 0.25], ["O", "4e", 0, 0.7538, 0.25]], "relaxed_in": "r²SCAN", "starting_structure": "a calculated one from the Alexandria database"}, "ground_state": {"method": "r²SCAN", "program": "our DFT code", "energy_above_hull_meV_per_atom": 70, "magnetic_order": "none"}, "notes_on_the_results": {"notes": ["Within 1.5 eV of the Fermi level the density of states, per eV and atom and averaged over about 0.1 eV, is highest (0.95) at the upper end of that range. Within 1.5 eV of the Fermi level it is lowest (0.43) at −1.10 eV."]}, "run_times": {"this_property": ["Our DFT code, r²SCAN single point with density of states (20 atoms, 252 k-points, 1,300-point k-mesh for the density of states): 59 s on 16 vCPUs (AMD EPYC)."]}}